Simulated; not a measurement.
{"formula": "Pt5PbSi", "space_group": "P4/mmm", "property": "electron–phonon coupling and superconductivity", "method": {"name": "Harmonic phonons and their coupling to the electrons by linear response in r²SCAN, without spin–orbit coupling, and then the isotropic Eliashberg equations, with an assumed μ* of 0.13, the conventional value (arXiv:cond-mat/9604124), which we take at the phonons' root mean square energy", "program": "dft", "known_error": "In our tests on 39 superconductors it gave 0.3 to 5.5 times the measured transition temperature, and typically 1.3 times, on 20 its λ was typically 1.5 times the value inferred from experiment, and a few metals that hardly superconduct, or don't, got transitions of up to 12 K."}, "notes": ["The mesh of phonons stands for a supercell 12 Å wide. The electrons' smearing of 0.4 eV, with which the phonons were calculated, can hide a weak charge-density wave. For the sums over the Fermi surface, the phonons and their coupling were interpolated onto a much denser mesh.", "Spin–orbit coupling is left out, which may matter with Pt and Pb.", "A transition temperature of zero means that none was found down to 0.1 K."], "caution": "Some of these results are doubtful; see the notes after them.", "values": {"electron_phonon_coupling_lambda": 0.17, "lambda_by_the_element_that_moves": {"Pt": 0.13, "Pb": 0.03, "Si": 0.01}, "three_lowest_branches_share_of_lambda_percent": 29, "most_strongly_coupled_share_of_the_zone_that_gives_half_of_lambda_percent": 26, "superconducting_temperature_K": 0.0, "superconducting_temperature_at_other_mu_star_K": {"0.10": 0, "0.16": 0}, "superconducting_temperature_anisotropic_K": 0.0, "sommerfeld_coefficient_with_phonon_enhancement_mJ_per_K2_per_mol_of_formula_units": 3.1, "states_of_both_spins_at_fermi_level_per_eV_per_atom": 0.16, "plasma_energy_eV": 2.9, "root_mean_square_fermi_speed_1e6_m_per_s": 0.57, "coupling_weighted_logarithmic_mean_phonon_energy_meV": 9.6, "coupling_weighted_root_mean_square_phonon_energy_meV": 14, "lambda_times_mean_square_phonon_energy_meV2": 33, "phonon_energy_below_which_half_of_lambda_lies_meV": 9.5, "highest_phonon_energy_meV": 47}, "structure": {"cell": {"a": 3.994, "c": 7.219}, "sites": [["Pt", "1a", 0, 0, 0], ["Pt", "4i", 0, 0.5, 0.3033], ["Pb", "1c", 0.5, 0.5, 0], ["Si", "1b", 0, 0, 0.5]], "relaxed_in": "r²SCAN", "starting_structure": "a calculated one from the Materials Project"}, "ground_state": {"method": "r²SCAN", "program": "dft", "energy_above_hull_meV_per_atom": 16, "magnetic_order": "none"}, "notes_on_the_results": {"notes": ["With an eighth of the points on the mesh for the Fermi surface, λ comes out within 1%. The full mesh's density of states is within 3% of the converged one. The phonons' own mesh wasn't refined. At q = (0.5, 0, 0), q = (0.5, 0, 0.5), q = (0.5, 0.5, 0) and q = (0.5, 0.5, 0.5) in the reciprocal axes of the cell that is given, where a distortion would double the primitive cell, the phonons are merely interpolated, so an instability there could be missed."]}, "run_times": {"this_property": ["r²SCAN single point, 2 runs (7 atoms): 6 s (72 k-points) and 18 s (810 k-points) on 4 vCPUs (Intel Xeon).", "r²SCAN relaxation (7 atoms, 384 k-points, 4 steps): 17 s on 4 vCPUs (Intel Xeon).", "r²SCAN DFPT electron–phonon coupling with its ground state, Boltzmann resistivity and Eliashberg equations (7 atoms, 486 k-points, 18-point q-mesh, 9,216-point fine k- and q-mesh): 6.8 min on 60 vCPUs (Intel Xeon).", "Together these used 6.8 vCPU-hours."]}}